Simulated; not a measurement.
{"formula": "VCr2Rh9", "space_group": "P4/mmm", "property": "Bader charges", "method": {"name": "r²SCAN, with Bader's analysis of the density", "program": "our DFT code", "known_error": "In our tests on over 100 crystals, our DFT code's and VASP's mean charges of an element differed by 0.01 e in the median, and by about 0.3 e at most, in perchlorates, where our DFT code's match a calculation with all the electrons."}, "notes": ["A Bader charge is not an oxidation state: in a salt it's usually smaller, and in an alloy it also counts how the atoms share the space.", "Our own script averages the atoms' charges, and gives any maximum of the density on a bond between two like atoms of a non-metal or metalloid to those atoms.", "Electrons between the atoms, as in an electride, count as an atom's unless the density has a maximum there.", "The remaining notes are on the crystal's structure and ground state.", "r²SCAN puts the magnetic metals Cr, Fe and Co too low in energy beside many of their compounds, so one that has been made can seem unstable, most of all where that element is among its competing phases.", "r²SCAN can give a metal moments that are too large, or that the real one lacks, and can choose the wrong order."], "values": {"mean_charges_e": {"V": 1.3, "Cr": 1.02, "Rh": -0.37}, "mean_basin_volumes_Å3": {"V": 9.0, "Cr": 9.7, "Rh": 14.9}}, "structure": {"cell": {"a": 3.787, "c": 11.352}, "sites": [["V", "1a", 0, 0, 0], ["Cr", "2g", 0, 0, 0.3353], ["Rh", "1c", 0.5, 0.5, 0], ["Rh", "2e", 0, 0.5, 0.5], ["Rh", "2h", 0.5, 0.5, 0.3322], ["Rh", "4i", 0, 0.5, 0.1635]], "relaxed_in": "r²SCAN", "starting_structure": "a calculated one from the Alexandria database"}, "ground_state": {"method": "r²SCAN", "program": "our DFT code", "energy_above_hull_meV_per_atom": 10, "magnetic_order": "antiferromagnetic"}, "run_times": {"this_property": ["Our DFT code, r²SCAN single point with Bader charges (24 atoms, 243 k-points, spin-polarised): 41 s on 16 vCPUs (AMD EPYC)."]}}